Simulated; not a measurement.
{"formula": "LuC2", "space_group": "I4/mmm", "property": "relaxed structure and ground state", "method": {"name": "BEEF-vdW", "program": "VASP 6.6.1", "in_general": "The crystal is relaxed with density functional theory in VASP, a plane-wave PAW code, using BEEF-vdW, a nonlocal van der Waals functional that was trained on molecules, solids and surfaces, with spin. DFT starts from a learned potential's guess (PET-MAD or PET-OMat) where that lies near the starting structure, and from the starting structure too where the guess goes far. A few collinear magnetic orders are tried wherever a moment survives, and the relaxation keeps the starting symmetry unless such an order lowers it. All this is at 0 K, for perfectly ordered crystals, without zero-point energy, spin–orbit coupling or a Hubbard U. VASP gives the energies, forces and stresses, and our own optimiser moves the atoms and the cell, with the stress corrected for the finite cutoff."}, "structure": {"cell": {"a": 3.595, "c": 6.064}, "sites": [["Lu", "2a", 0, 0, 0], ["C", "4e", 0, 0, 0.3924]], "relaxed_in": "BEEF-vdW", "starting_structure": "a calculated one from the Materials Project", "before_relaxation": {"space_group": "I4/mmm", "cell": {"a": 3.566, "c": 6.058}, "sites": [["Lu", "2a", 0, 0, 0], ["C", "4e", 0, 0, 0.3921]]}}, "values": {"volume_Å3_per_atom": 13.06, "density_g_per_cm3": 8.43, "formation_energy_eV_per_atom": -0.18, "band_gap_eV": 0.0, "magnetic_order": "none"}, "notes_on_the_results": {"notes": ["Relaxed LuC₂: space group I4/mmm, 3 atoms in the primitive cell, 13.06 Å³ per atom, 8.43 g/cm³", "Neighbours: Lu has 10 C (2 at 2.38 and 8 at 2.62 Å) and 4 Lu at 3.60 Å. C has 1 C at 1.30 Å and 5 Lu (1 at 2.38 and 4 at 2.62 Å).", "Formation energy: −0.180 eV per atom, from hcp Lu (space group P6_3/mmc) and graphite (space group P6_3/mmc).", "Magnetism: no moments. No lower state came from starting with parallel spins.", "Band gap (BEEF-vdW): none, so it is a metal. The density of states at the Fermi level, averaged over about 0.1 eV, is 0.24 per eV per atom."]}, "run_times": {"this_calculation": ["VASP, BEEF-vdW single point, 3 runs (3 atoms, light settings): from 17 s (600 k-points) to 28 s (600 k-points, spin-polarised) on 16 vCPUs, summing to 66 s.", "The learned potential PET-OMat, finite-difference Hessian to precondition DFT's relaxation, 2 runs (3 atoms): 13 to 14 s each on 4 vCPUs (AMD EPYC).", "VASP, BEEF-vdW relaxation, 2 runs (3 atoms, 3 steps): 37 s (8×8×8 k-mesh) and 1.8 min (15×15×15 k-mesh) on 16 vCPUs (Intel Xeon).", "VASP, BEEF-vdW single point with band energies (3 atoms, 1,152 k-points, bands at 307 k-points): 56 s on 16 vCPUs (AMD EPYC).", "Together these used 73 vCPU-minutes."]}}